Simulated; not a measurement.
{"material": "amorphous B₀.₅Si₀.₅O₀.₇N₀.₇ on GaN", "family": "amorphous insulators on GaN and silicon carbide", "design": {"channel": "GaN", "host": "Si", "guest": "B", "share": 0.5, "nitrogen": 0.5}, "what": "one cell of amorphous B₀.₅Si₀.₅O₀.₇N₀.₇", "formula": "B28N40O38Si28", "method": "Quenched from the melt with the learned potential PET-MAD, which also gave the vibrations, and relaxed with its cell in r²SCAN (our DFT code). The gap with vibrations is from one snapshot, so its difference from the gap at rest is noisy. A gap is at Γ. It passes over one filled level for every 20 anions, and up to as many empty ones that are spread over fewer than ten atoms. The optical permittivity is from r²SCAN in VASP.", "check_against_measurements": {"summary": "Barriers for holes were compared with 18 photoemission values from three groups, mostly of simple oxides on GaN. A change of insulator within one group's values was 0.63 eV off, against 1.03 eV for predicting no change, but among the metal oxides alone it was hardly better than predicting no change. Barriers for electrons failed the same check (1.6 eV off, no better than no change), and oxynitrides, the interface's own dipole and the other properties are unchecked.", "properties": {"barrier for holes": {"bar": "missed, with an error in a change of 0.63 eV, where 0.5 was allowed and predicting no change gives 1.03", "least_change_taken_as_resolved": "0.65 eV"}}, "failed": {"barrier for electrons": "an error in a change of 1.63 eV, against a bar of 0.50 and 1.60 for predicting no change"}}, "known_limit": "Against 12 measured cases on GaN and SiC, ten of this method's conduction edges were within about 0.8 eV, as often high as low. MgO's was about 3 eV too low, and that of an oxide of Al and Ti 1.5 eV too high. So a change in the barrier for electrons between insulators was no better than predicting none.", "caveats": ["By our own rule, a cell is partly crystallised if its cations' strongest Bragg peak is over half a perfect crystal's. Glassy ones have 0.15 to 0.4 of it, and some lie between.", "The hybrid's gaps of these glasses can miss those of real films by about 2 eV either way. Silica's is 9.9 eV against a measured 8.9 (Afanas'ev and Stesmans, 2000), and MgO's barriers on GaN are 2.3 eV for holes and 0.1 for electrons, against a measured 1.2 and 2.8 (Supardan and colleagues, 2019)."], "quench_ps": 13.8, "partly_crystallised": false, "density_g_cm3": 2.299, "optical_permittivity_zz": 2.753, "gap_ev": {"r2scan": 4.098, "hse06": 5.004, "dielectric_dependent_pbe0": 6.826, "dielectric_dependent_pbe0_with_vibrations": 6.707}, "cations": {"B": {"anions_around": 2.857, "median_bond_angstrom": 1.428}, "Si": {"anions_around": 4.0, "median_bond_angstrom": 1.682}}, "largest_force_left_ev_angstrom": 0.044, "structure_from_learned_potential": {"lattice_angstrom": [[11.78, 0.0, 0.0], [0.0, 11.78, 0.0], [0.0, 0.0, 11.78]], "sites_fractional": [["Si", 0.0838, 0.7474, 0.6187], ["B", 0.7346, 0.4824, 0.5684], ["N", 0.9827, 0.6901, 0.5298], ["N", 0.0397, 0.4948, 0.4094], ["O", 0.0366, 0.7814, 0.7442], ["N", 0.4701, 0.5846, 0.198], ["Si", 0.1029, 0.3839, 0.6554], ["Si", 0.4231, 0.2066, 0.7305], ["B", 0.7191, 0.3696, 0.0701], ["O", 0.0884, 0.997, 0.732], ["O", 0.1348, 0.8984, 0.9223], ["B", 0.7985, 0.6124, 0.2867], ["O", 0.3577, 0.205, 0.4141], ["Si", 0.1236, 0.4493, 0.9133], ["O", 0.1263, 0.3162, 0.9507], ["O", 0.1833, 0.6574, 0.6428], ["B", 0.0032, 0.5259, 0.2907], ["N", 0.9138, 0.3133, 0.2912], ["B", 0.8633, 0.2358, 0.3899], ["N", 0.0863, 0.0897, 0.0711], ["N", 0.4341, 0.6229, 0.5559], ["O", 0.798, 0.8266, 0.5352], ["N", 0.3709, 0.2015, 0.0639], ["B", 0.1659, 0.2448, 0.2657], ["N", 0.5221, 0.8899, 0.8244], ["O", 0.5215, 0.0277, 0.0079], ["N", 0.4808, 0.9494, 0.2401], ["Si", 0.3746, 0.8916, 0.3051], ["Si", 0.0671, 0.2328, 0.044], ["O", 0.3249, 0.9713, 0.4061], ["O", 0.1312, 0.8644, 0.5599], ["Si", 0.8138, 0.2285, 0.9272], ["B", 0.0086, 0.187, 0.5536], ["N", 0.1616, 0.4501, 0.7743], ["N", 0.8121, 0.5316, 0.5089], ["B", 0.1881, 0.7849, 0.2293], ["Si", 0.8912, 0.7759, 0.45], ["B", 0.4157, 0.6434, 0.6724], ["Si", 0.4395, 0.5064, 0.4625], ["N", 0.4635, 0.1359, 0.612], ["O", 0.5217, 0.7998, 0.0276], ["O", 0.7805, 0.2977, 0.8103], ["Si", 0.6822, 0.3016, 0.7138], ["B", 0.5845, 0.9835, 0.245], ["O", 0.0863, 0.7827, 0.2831], ["Si", 0.2353, 0.5353, 0.6812], ["B", 0.5429, 0.6935, 0.9858], ["B", 0.3978, 0.3111, 0.0681], ["N", 0.9918, 0.5209, 0.9194], ["Si", 0.742, 0.5886, 0.9357], ["N", 0.6978, 0.4867, 0.0301], ["Si", 0.044, 0.8973, 0.818], ["Si", 0.4653, 0.2297, 0.493], ["B", 0.5405, 0.3846, 0.6314], ["O", 0.8303, 0.7086, 0.3457], ["B", 0.8994, 0.5184, 0.8473], ["N", 0.5443, 0.5833, 0.3907], ["O", 0.0889, 0.5216, 0.2143], ["O", 0.9344, 0.2455, 0.9954], ["O", 0.4198, 0.1361, 0.8453], ["O", 0.8516, 0.6551, 0.0007], ["O", 0.5782, 0.805, 0.4807], ["O", 0.8867, 0.0004, 0.0678], ["Si", 0.4904, 0.7065, 0.4491], ["N", 0.9967, 0.0636, 0.5313], ["Si", 0.1597, 0.0302, 0.189], ["Si", 0.1108, 0.9963, 0.5951], ["B", 0.6888, 0.2271, 0.4884], ["B", 0.2066, 0.1902, 0.6324], ["N", 0.4228, 0.4185, 0.0726], ["O", 0.3009, 0.9994, 0.9792], ["Si", 0.0169, 0.3425, 0.3855], ["B", 0.8446, 0.4038, 0.2479], ["N", 0.7974, 0.5387, 0.8123], ["O", 0.1944, 0.5211, 0.0099], ["N", 0.1973, 0.1257, 0.2913], ["O", 0.3033, 0.8602, 0.8291], ["N", 0.1594, 0.3248, 0.3616], ["O", 0.7559, 0.2831, 0.4179], ["Si", 0.5995, 0.1005, 0.5799], ["O", 0.3587, 0.5601, 0.733], ["N", 0.9503, 0.8989, 0.3942], ["N", 0.9515, 0.2628, 0.4826], ["O", 0.6415, 0.6808, 0.9226], ["Si", 0.4043, 0.0974, 0.9785], ["B", 0.0179, 0.8809, 0.2962], ["B", 0.2491, 0.9225, 0.9118], ["Si", 0.1982, 0.4524, 0.4235], ["O", 0.0424, 0.6717, 0.0603], ["O", 0.657, 0.7787, 0.6941], ["N", 0.6576, 0.427, 0.634], ["O", 0.7993, 0.099, 0.8885], ["Si", 0.5721, 0.9109, 0.9584], ["O", 0.2907, 0.241, 0.695], ["O", 0.9178, 0.9132, 0.8672], ["B", 0.7765, 0.0561, 0.3058], ["N", 0.2191, 0.0889, 0.5582], ["Si", 0.9503, 0.5462, 0.5268], ["N", 0.5888, 0.1679, 0.4461], ["N", 0.862, 0.1004, 0.3703], ["Si", 0.6709, 0.8437, 0.5744], ["O", 0.2475, 0.8947, 0.2182], ["N", 0.3168, 0.52, 0.3732], ["N", 0.5292, 0.3136, 0.7315], ["N", 0.8841, 0.5257, 0.2622], ["O", 0.6445, 0.9752, 0.5951], ["Si", 0.2724, 0.0972, 0.4209], ["N", 0.7042, 0.1992, 0.6122], ["B", 0.5693, 0.5885, 0.2697], ["O", 0.7098, 0.9115, 0.9629], ["Si", 0.3531, 0.6299, 0.2726], ["B", 0.9604, 0.619, 0.9964], ["N", 0.0348, 0.9611, 0.2085], ["N", 0.6929, 0.0142, 0.2507], ["B", 0.4114, 0.836, 0.8007], ["Si", 0.8267, 0.9779, 0.946], ["O", 0.7177, 0.2689, 0.0163], ["N", 0.6878, 0.5973, 0.2309], ["N", 0.2416, 0.681, 0.1873], ["N", 0.0925, 0.2392, 0.6342], ["N", 0.7391, 0.3914, 0.1893], ["O", 0.4712, 0.6042, 0.9934], ["O", 0.1218, 0.2813, 0.164], ["O", 0.9902, 0.4632, 0.6316], ["N", 0.4497, 0.7451, 0.7283], ["B", 0.5578, 0.7982, 0.749], ["B", 0.9342, 0.0217, 0.4338], ["N", 0.208, 0.4436, 0.5681], ["B", 0.4541, 0.5298, 0.0832], ["B", 0.9914, 0.0165, 0.1095], ["B", 0.7036, 0.5043, 0.152], ["N", 0.3877, 0.7531, 0.3514], ["Si", 0.1465, 0.5976, 0.1134], ["N", 0.4691, 0.3772, 0.5275]]}, "structure_after_r2scan": {"lattice_angstrom": [[11.871, 0.029, -0.365], [0.029, 11.675, 0.125], [-0.365, 0.125, 11.779]], "sites_fractional": [["Si", 0.083, 0.7474, 0.6246], ["B", 0.7359, 0.4839, 0.5602], ["N", 0.983, 0.6881, 0.532], ["N", 0.0358, 0.4968, 0.4077], ["O", 0.034, 0.7839, 0.7451], ["N", 0.4567, 0.5852, 0.1973], ["Si", 0.1097, 0.3822, 0.6585], ["Si", 0.4376, 0.2083, 0.7317], ["B", 0.7142, 0.369, 0.0669], ["O", 0.0951, 0.9981, 0.7349], ["O", 0.1471, 0.8933, 0.9238], ["B", 0.7879, 0.6128, 0.2832], ["O", 0.3564, 0.2045, 0.4204], ["Si", 0.1207, 0.4501, 0.914], ["O", 0.1181, 0.3146, 0.9507], ["O", 0.1851, 0.6599, 0.6561], ["B", 0.9924, 0.5298, 0.2879], ["N", 0.9072, 0.3136, 0.2891], ["B", 0.8606, 0.236, 0.3893], ["N", 0.0871, 0.0863, 0.0744], ["N", 0.4409, 0.6211, 0.5556], ["O", 0.7964, 0.8194, 0.537], ["N", 0.3858, 0.1941, 0.0683], ["B", 0.1639, 0.2461, 0.272], ["N", 0.5239, 0.8898, 0.8211], ["O", 0.5357, 0.0215, 0.01], ["N", 0.4698, 0.9558, 0.2391], ["Si", 0.3723, 0.8949, 0.308], ["Si", 0.0662, 0.2312, 0.0468], ["O", 0.3288, 0.9688, 0.4123], ["O", 0.1332, 0.8628, 0.5655], ["Si", 0.8119, 0.2281, 0.9314], ["B", 0.0144, 0.186, 0.554], ["N", 0.1686, 0.4486, 0.7801], ["N", 0.8138, 0.5295, 0.5034], ["B", 0.1784, 0.7867, 0.2335], ["Si", 0.8853, 0.7737, 0.4506], ["B", 0.4192, 0.643, 0.6695], ["Si", 0.4387, 0.507, 0.4613], ["N", 0.4753, 0.1349, 0.617], ["O", 0.5348, 0.7951, 0.0275], ["O", 0.7895, 0.3022, 0.8129], ["Si", 0.6914, 0.3047, 0.7111], ["B", 0.5744, 0.9872, 0.2427], ["O", 0.082, 0.7843, 0.2895], ["Si", 0.24, 0.5353, 0.6885], ["B", 0.5447, 0.6891, 0.9814], ["B", 0.4043, 0.3063, 0.0698], ["N", 0.989, 0.524, 0.9084], ["Si", 0.7359, 0.5863, 0.925], ["N", 0.6964, 0.4874, 0.0243], ["Si", 0.0497, 0.8987, 0.8204], ["Si", 0.4694, 0.2292, 0.4948], ["B", 0.5466, 0.3877, 0.6285], ["O", 0.8217, 0.709, 0.3437], ["B", 0.8922, 0.5167, 0.8367], ["N", 0.5407, 0.5848, 0.3892], ["O", 0.0723, 0.527, 0.2107], ["O", 0.9316, 0.244, 0.0041], ["O", 0.4361, 0.142, 0.8498], ["O", 0.8471, 0.6552, 0.9879], ["O", 0.5766, 0.8092, 0.4809], ["O", 0.8868, 0.9973, 0.068], ["Si", 0.4917, 0.7071, 0.4495], ["N", 0.0012, 0.0622, 0.5308], ["Si", 0.1563, 0.0296, 0.1992], ["Si", 0.1161, 0.9952, 0.5992], ["B", 0.6922, 0.2287, 0.4884], ["B", 0.2166, 0.1889, 0.6336], ["N", 0.42, 0.4166, 0.073], ["O", 0.3143, 0.9988, 0.9708], ["Si", 0.014, 0.3429, 0.3842], ["B", 0.8344, 0.4045, 0.2458], ["N", 0.788, 0.5382, 0.8052], ["O", 0.1864, 0.5191, 0.0188], ["N", 0.1965, 0.1265, 0.2988], ["O", 0.3078, 0.8538, 0.8279], ["N", 0.1553, 0.3266, 0.3654], ["O", 0.7556, 0.2839, 0.4173], ["Si", 0.6086, 0.102, 0.5841], ["O", 0.368, 0.5576, 0.7316], ["N", 0.9448, 0.8972, 0.3971], ["N", 0.9536, 0.2627, 0.482], ["O", 0.6323, 0.6765, 0.909], ["Si", 0.4181, 0.0947, 0.98], ["B", 0.0128, 0.8824, 0.3035], ["B", 0.2596, 0.9186, 0.909], ["Si", 0.1955, 0.4547, 0.4271], ["O", 0.0374, 0.6779, 0.0474], ["O", 0.6567, 0.7783, 0.6965], ["N", 0.6625, 0.4293, 0.6267], ["O", 0.7939, 0.0995, 0.8884], ["Si", 0.5815, 0.9063, 0.9555], ["O", 0.3046, 0.2428, 0.6911], ["O", 0.927, 0.9216, 0.8676], ["B", 0.7678, 0.057, 0.3055], ["N", 0.2253, 0.0853, 0.5638], ["Si", 0.9516, 0.5436, 0.5251], ["N", 0.5896, 0.1696, 0.4487], ["N", 0.8559, 0.1005, 0.3715], ["Si", 0.6737, 0.8428, 0.577], ["O", 0.2386, 0.8984, 0.2221], ["N", 0.3108, 0.5218, 0.3741], ["N", 0.5425, 0.3161, 0.7302], ["N", 0.8727, 0.5275, 0.2592], ["O", 0.6581, 0.9765, 0.5978], ["Si", 0.2751, 0.0944, 0.4289], ["N", 0.7141, 0.2012, 0.6141], ["B", 0.5606, 0.589, 0.2673], ["O", 0.7186, 0.9022, 0.9531], ["Si", 0.3463, 0.6315, 0.2723], ["B", 0.9556, 0.6221, 0.9827], ["N", 0.03, 0.9695, 0.2215], ["N", 0.6837, 0.0139, 0.2473], ["B", 0.4136, 0.835, 0.7963], ["Si", 0.8306, 0.9755, 0.942], ["O", 0.7162, 0.268, 0.0133], ["N", 0.6749, 0.5954, 0.2264], ["N", 0.2294, 0.6851, 0.1892], ["N", 0.1026, 0.2367, 0.6354], ["N", 0.7268, 0.3898, 0.188], ["O", 0.4728, 0.6012, 0.9924], ["O", 0.1194, 0.2831, 0.1671], ["O", 0.9931, 0.4575, 0.6315], ["N", 0.4492, 0.7488, 0.7202], ["B", 0.5582, 0.7997, 0.7459], ["B", 0.932, 0.0209, 0.4351], ["N", 0.2077, 0.4482, 0.5728], ["B", 0.4468, 0.5298, 0.0829], ["B", 0.99, 0.0174, 0.1144], ["B", 0.694, 0.505, 0.146], ["N", 0.3853, 0.7543, 0.3502], ["Si", 0.1353, 0.6, 0.1135], ["N", 0.47, 0.3766, 0.5263]]}, "run_times": ["r²SCAN and HSE06 on the channel's crystal in our DFT code (4 atoms): 11 s on 16 vCPUs (Intel Xeon).", "melt, quench and vibrations of the glass with PET-MAD, 6 runs (134 atoms): 2,692 to 3,942 s each on 4 vCPUs (AMD EPYC).", "r²SCAN relaxation of the glass in our DFT code, 6 runs (134 atoms): 124 to 502 s each on 16 vCPUs (AMD EPYC, Intel Xeon).", "levels of the glass in our DFT code, once with HSE06 and twice with dielectric-dependent PBE0, 6 runs (134 atoms): 276 to 557 s each on 16 vCPUs (AMD EPYC, Intel Xeon).", "melt and quench of the insulator on the channel with PET-MAD, 10 runs (319 atoms): 770 to 2,719 s each on 16 vCPUs (AMD EPYC, Intel Xeon).", "r²SCAN relaxation of the stack in our DFT code, 10 runs (409 atoms): 427 to 879 s each on 16 vCPUs (Intel Xeon)."]}